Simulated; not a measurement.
{"formula": "YMn6GaGe5", "space_group": "P-6m2", "property": "Bader charges", "method": {"name": "r²SCAN, with Bader's analysis of the density", "program": "our DFT code", "known_error": "In our tests on over 100 crystals, our DFT code's and VASP's mean charges of an element differed by 0.01 e in the median, and by about 0.3 e at most, in perchlorates, where our DFT code's match a calculation with all the electrons."}, "notes": ["Sites are numbered by element in the order of the structure's list, and are given only where an element's atoms differ by 0.05 e or more.", "A range is over the atoms of one site, which the magnetic order or its distortion makes unlike.", "A Bader charge is not an oxidation state: in a salt it's usually smaller, and in an alloy it also counts how the atoms share the space.", "Our own script averages the atoms' charges, and gives any maximum of the density on a bond between two like atoms of a non-metal or metalloid to those atoms.", "Electrons between the atoms, as in an electride, count as an atom's unless the density has a maximum there.", "The remaining notes are on the crystal's structure and ground state.", "r²SCAN can give a metal moments that are too large, or that the real one lacks, and can choose the wrong order.", "r²SCAN's large moments on Mn made several metals' volumes over 5% too large in our tests."], "caution": "The crystal's structure or ground state is in some doubt; see the notes after the results.", "values": {"mean_charges_e": {"Y": 1.64, "Mn": 0.31, "Ga": -0.09, "Ge": -0.68}, "charges_of_unlike_sites_e": {"Mn": {"from": 0.28, "to": 0.36}, "Ge1": -0.94, "Ge2": -0.94, "Ge3": -0.48, "Ge4": -0.51}, "mean_basin_volumes_Å3": {"Y": 14.5, "Mn": 12.4, "Ga": 15.6, "Ge": 18.9}}, "structure": {"cell": {"a": 5.284, "c": 8.233}, "sites": [["Y", "1a", 0, 0, 0], ["Mn", "6n", 0.5006, 0.4994, 0.2502], ["Ga", "1d", "1/3", "2/3", 0.5], ["Ge", "1c", "1/3", "2/3", 0], ["Ge", "1e", "2/3", "1/3", 0], ["Ge", "1f", "2/3", "1/3", 0.5], ["Ge", "2g", 0, 0, 0.3476]], "relaxed_in": "r²SCAN", "starting_structure": "a calculated one, made by putting other elements into a structure from the Materials Project or the Crystallography Open Database and relaxing it with the learned potential PET-OMat"}, "ground_state": {"method": "r²SCAN", "program": "our DFT code", "energy_above_hull_meV_per_atom": 42, "magnetic_order": "antiferromagnetic"}, "notes_on_the_results": {"notes": ["The remaining notes are on the crystal's structure and ground state.", "In its magnetic order, a distortion strains the crystal by up to 0.3% and shifts atoms by up to 0.09 Å, which is averaged out in the structure that is given."]}, "run_times": {"this_property": ["Our DFT code, r²SCAN single point with Bader charges (26 atoms, 300 k-points, spin-polarised): 74 s on 16 vCPUs (AMD EPYC)."]}}